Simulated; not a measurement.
{"formula": "YGa2Bi", "space_group": "P4/mmm", "property": "optical response and colour of a metal", "method": {"name": "r²SCAN", "program": "dft", "known_error": "In our tests on 21 metals, its reflectance near 633 nm missed the measured one by 4 percentage points in the median, but by 19 to 28 in copper, TiN and AuAl₂, and in an earlier test by 38 in VN."}, "notes": ["The spectrum is that of independent particles, without local fields or spin–orbit coupling. The free electrons' damping isn't calculated, but taken as 0.1 eV. The transitions between bands are smeared by 0.1 eV, and their lifetimes, which would smooth peaks and dips, are left out.", "A reflectance is a flat surface's at normal incidence, and the colour is that of its mirror reflection in daylight. They and ε are means over polarisations. The film is free-standing and has that mean ε, and the sunlight is AM1.5G. The sphere is far smaller than the wavelength, and a value for a range is a mean over photon energy.", "The lowest plasmon is taken as the first energy at which ε₁ rises through zero with an ε₂ under 2, or under 5 if that zero is sharp. The strongest peak of energy loss can lie far higher. Over 8 eV ε₁ often grazes zero, so the plasmon can be many eV wide, and another zero could have counted. Its energy hasn't been tested against measurement."], "structure": {"cell": {"a": 4.598, "c": 4.37}, "sites": [["Y", "1a", 0, 0, 0], ["Ga", "2e", 0, 0.5, 0.5], ["Bi", "1c", 0.5, 0.5, 0]], "relaxed_in": "r²SCAN", "starting_structure": "a calculated one from the Alexandria database"}, "values": {"unscreened_plasma_energy_of_free_electrons_eV": 5.74, "least_unscreened_plasma_energy_over_polarisations_eV": 5.63, "polarisation_of_plasmon_and_onset": "none, as they are those of the mean ε", "lowest_plasmon_eV": 14.18, "interband_onset_eV": null, "reflectance_percent": {"450 nm": 69, "550 nm": 74, "633 nm": 74, "650 nm": 73}, "permittivity_at_633_nm": {"ε1": -19, "ε2": 28}, "interband_ε2": {"0.5 eV": 140, "0.75 eV": 95, "1 eV": 56, "1.25 eV": 44, "1.5 eV": 37, "2 eV": 27, "3 eV": 13, "5 eV": 6.7}, "plasmonic_quality_−ε1/ε2_at_633_nm": 0.67, "colour_CIELAB": {"L*": 88, "a*": 0, "b*": 3, "C*": 3}, "sunlight_absorbed_by_an_opaque_piece_percent": 25, "daylight_through_a_10_nm_film_percent": 16, "width_of_hyperbolic_range_eV": 0.0, "absorption_of_a_small_sphere_in_water_um2_per_um3": {"400 to 700 nm": 11, "700 to 1350 nm": 2.6}, "mean_interband_ε2_from_800_to_2500_nm": 70}, "ground_state": {"method": "r²SCAN", "program": "dft", "energy_above_hull_meV_per_atom": 166, "magnetic_order": "none"}, "notes_on_the_results": {"notes": ["The free electrons' plasma energy is 5.74 eV (5.6 across c and 6.0 along c). With the transitions between bands, the lowest plasmon lies at 14.18 eV, where the mean ε₁ rises through zero and ε₂, with the free electrons' part, is 0.24.", "The mean ε₂ of the transitions between bands is already over 1 at 0.3 eV, the lowest energy that is looked at, so no onset is given. A clear window, in which it stays under 1 just above the plasmon, is looked for only where the plasmon lies under 5 eV.", "At 633 nm, depending on the polarisation, it reflects 71% across c and 79% along c, a contrast of 8 points.", "The absorption of a small sphere of it in water has no strong, clear peak between 0.5 and 5 eV, but rises to 74 μm² per μm³ by 5 eV. The sphere's plasmon needs ε₁ near −3.5 and a small ε₂."]}, "run_times": {"this_property": ["r²SCAN single point with independent-particle optics (4 atoms, 640 k-points, 320-point k-mesh for the optics, 60 bands, k·p interpolation between the k-points): 45 s on 4 vCPUs (Intel Xeon)."]}}